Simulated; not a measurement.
{"formula": "CeAu4Cd2", "space_group": "I4/mmm", "property": "surface energy and work function", "of": {"face": "(1 1 0)", "terminations": ["half a plane of Au, with 2 Cd at 0.55 Å beneath it as cut", "half a plane of Au, with CeAu2 at 1.99 Å beneath it as cut"]}, "method": {"name": "r²SCAN on a slab", "program": "dft", "known_error": "In our r²SCAN tests on four faces of Fe and Ni, work functions were 0.25 to 1.0 eV too low, and Fe's mean surface energy matched measurement; other magnets' are untested."}, "notes": ["The slab was started in the crystal's magnetic order, and no other was tried at the face.", "Its f electrons can settle in other orbitals than the crystal's, which isn't checked directly. In our tests that moved a metal's surface energy by about 0.1 J/m², and made an oxide's far too high.", "The surface stress is rough: in our test on one face of a metal, it went from 0.8 to 1.9 N/m with the mesh and the thickness.", "The moments are sizes, for each element's outermost atoms, however deep those lie. Each is within a sphere whose radius is about 0.4 of its atom's shortest bond, so a change in that bond at the face changes the value by that alone.", "The cut leaves half of one plane on each side, and a face that ends in a whole plane can have very different values.", "The slab's two sides differ, so its energy and stress are their means, and any pair of numbers is in the order of the terminations.", "The slab is bare and stoichiometric. A learned potential (PET-OMat) chose its cut and starting positions, from which r²SCAN relaxed it, with its middle held. A reconstruction may have been missed, and no other thickness was tried.", "The values leave out spin–orbit coupling.", "The remaining notes are on the crystal's structure and ground state.", "r²SCAN leaves the 4f electron of trivalent Ce at the Fermi level, which can make an insulator a metal. A partly filled 4f shell has several states in r²SCAN, and a calculation can end in one that is up to 0.1 eV per atom above the lowest.", "r²SCAN can give a metal moments that are too large, or that the real one lacks, and can choose the wrong order."], "caution": "Some of these results are doubtful; see the notes after them.", "structure": {"cell": {"a": 7.178, "c": 5.58}, "sites": [["Ce", "2a", 0, 0, 0], ["Au", "8h", 0.3043, 0.3043, 0], ["Cd", "4d", 0, 0.5, 0.25]], "relaxed_in": "r²SCAN", "starting_structure": "a calculated one from the Open Quantum Materials Database", "slab": {"atoms": 42, "thickness_A": 15.2, "surface_cell": {"a": 5.79, "b": 9.79, "gamma": 87.6}}}, "values": {"mean_surface_energy_J_per_m2": 1.0, "work_function_eV": [4.19, 4.08], "mean_tensile_surface_stress_averaged_over_directions_N_per_m": 1.3, "outer_atoms_move_out_from_slab_middle_A": [{"Au": -0.15}, {"Au": -0.4}], "moment_within_spheres_of_topmost_atoms_μB": [{"Ce": 1.04}, {"Ce": 1.05}], "their_moment_within_spheres_in_the_crystal_μB": [{"Ce": 1.0}, {"Ce": 1.0}]}, "ground_state": {"method": "r²SCAN", "program": "dft", "energy_above_hull_meV_per_atom": 0, "magnetic_order": "antiferromagnetic"}, "notes_on_the_results": {"notes": ["Those differ slightly, which adds to the error of any difference between the runs, and can by itself fail a check.", "The cut breaks 21.2 Au–Cd (2.95 Å), 8.8 Ce–Au (3.09 to 3.42 Å) and 7.1 Au–Au (2.81 to 3.00 Å) bonds per nm², for the two new faces together.", "Another cut of this face gives 0.89 J/m², as the mean of its two sides."]}, "run_times": {"this_property": ["The learned potential PET-OMat, first guess at the structure, which DFT may not use (14 atoms): 9 s on 4 vCPUs (AMD EPYC).", "The learned potential PET-OMat, screening and relaxations of candidate slabs, 3 runs (at most 96 atoms): from 37 s (1 face) to 4.9 min (12 faces) on 16 vCPUs, summing to 6.3 min.", "r²SCAN relaxation in a fixed cell, 4 runs (spin-polarised, cell with vacuum): from 13 min (42 atoms, 16 k-points, 5 steps) to 17 min (56 atoms, 28 k-points, 6 steps) on 16 vCPUs (AMD EPYC), summing to 57 min.", "r²SCAN single point, 7 runs (spin-polarised): from 3.4 min (14 atoms, 684 k-points) to 62 min (42 atoms, 60 k-points, cell with vacuum) on 16 vCPUs (AMD EPYC), summing to 2.4 h.", "r²SCAN relaxation in a fixed cell, with its SCF unconverged, 2 runs (spin-polarised, cell with vacuum): 50 min (42 atoms, 16 k-points) and 58 min (28 atoms, 49 k-points, 2 steps) on 16 vCPUs (AMD EPYC).", "r²SCAN relaxation in a fixed cell, 2 runs (spin-polarised, cell with vacuum): 2.4 h (28 atoms, 49 k-points, 6 steps) and 4.1 h (42 atoms, 16 k-points, 5 steps) on 32 vCPUs.", "r²SCAN single point, with its SCF unconverged (28 atoms, 100 k-points, spin-polarised, cell with vacuum): 45 min on 16 vCPUs (AMD EPYC).", "r²SCAN single point, with its SCF unconverged (42 atoms, 36 k-points, spin-polarised, cell with vacuum): 50 min on 32 vCPUs (AMD EPYC).", "r²SCAN single point, 2 runs (spin-polarised, cell with vacuum): 90 min (28 atoms, 100 k-points) and 2.4 h (42 atoms, 36 k-points) on 32 vCPUs (Intel Xeon).", "r²SCAN single point (14 atoms, 800 k-points, spin-polarised): 11 min on 16 vCPUs (AMD EPYC).", "r²SCAN single point, out of memory (42 atoms, 36 k-points, spin-polarised, cell with vacuum): 3 s on 32 vCPUs (AMD EPYC).", "Together these used 456 vCPU-hours.", "These runs were for 6 cuts of its faces together."]}}